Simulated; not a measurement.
{"formula": "Ni2Rh3Pt3", "space_group": "Pmmm", "property": "relaxed structure and formation energy", "method": {"name": "r²SCAN", "program": "dft", "known_error": "On magnetic metals in our tests, it missed measured formation enthalpies by 0.08 eV per atom and volumes by 2% on average. Its competing phases and elements may have used any of our builds. Put on one zero, their energies agreed within 0.13 meV per atom in nine of ten, but about one magnetic run in fifty ended in another state."}, "notes": ["A learned potential took the relaxation's first steps, and DFT finished it. No distortion of lower symmetry was looked for, except any that an order of spins or orbitals brings, so the crystal may be unstable against one.", "The values with spin–orbit coupling rest on a further run, with no atom moved and the spins started along c. All the others leave it out.", "The hull is built from a list of measured and predicted phases of these elements, in the same method. Most of those were relaxed by a learned potential and then loosely by DFT, which in a few left the potential's cell as it was.", "In our tests the cohesive energies of 22 transition metals missed by 0.4 eV per atom on average, and a compound carries its elements' errors in proportion.", "The states at the Fermi level are averaged over about 0.1 eV.", "A label such as Rh1 counts that element's sites, in the structure's order.", "The formation energy is relative to ferromagnetic fcc Ni, fcc Rh and fcc Pt.", "Our list of phases has no other structure of this formula, so none was compared.", "r²SCAN can give a metal moments that are too large, or that the real one lacks, and can choose the wrong order."], "structure": {"cell": {"a": 3.784, "b": 3.796, "c": 7.626}, "sites": [["Ni", "2q", 0, 0, 0.2457], ["Rh", "1b", 0.5, 0, 0], ["Rh", "1e", 0, 0.5, 0], ["Rh", "1g", 0, 0.5, 0.5], ["Pt", "1d", 0.5, 0, 0.5], ["Pt", "2t", 0.5, 0.5, 0.2475]], "relaxed_in": "r²SCAN", "before_relaxation": {"source": "a calculated one from the Alexandria database", "space_group": "Pmmm", "cell": {"a": 3.827, "b": 3.833, "c": 7.691}, "sites": [["Ni", "2q", 0, 0, 0.2462], ["Rh", "1b", 0.5, 0, 0], ["Rh", "1e", 0, 0.5, 0], ["Rh", "1g", 0, 0.5, 0.5], ["Pt", "1d", 0.5, 0, 0.5], ["Pt", "2t", 0.5, 0.5, 0.2474]]}}, "values": {"formation_energy_eV_per_atom": -0.054, "energy_above_hull_meV_per_atom": 26, "cohesive_energy_eV_per_atom": 5.39, "band_gap_eV": 0.0, "states_at_fermi_level_per_eV_per_atom": 1.03, "unenhanced_sommerfeld_coefficient_mJ_per_K2_per_mol_of_atoms": 2.43, "density_g_per_cm3": 15.33, "volume_Å3_per_atom": 13.69, "magnetic_order": "ferromagnetic", "kind_of_order_is_decided_in_this_method": true, "net_moment_μB_per_formula_unit": 4.1, "formation_energy_with_spin_orbit_eV_per_atom": -0.054, "band_gap_with_spin_orbit_eV": 0.0, "states_at_fermi_level_with_spin_orbit_per_eV_per_atom": 1.06, "dimensions_of_bonding": 3, "is_polar": false, "nearest_neighbours_Å": {"Ni–Rh": 2.66, "Rh–Pt": 2.67}, "neighbours": {"Ni": "6 Rh (2 at 2.66, 2 at 2.67 and 2 at 2.71 Å) and 6 Pt (4 at 2.68 and 2 at 2.71 Å) [cuboctahedron]", "Rh1": "4 Ni at 2.66 Å, 4 Pt at 2.68 Å and 4 Rh at 2.68 Å [cuboctahedron]", "Rh2": "4 Ni at 2.67 Å, 4 Pt at 2.67 Å and 4 Rh at 2.68 Å [cuboctahedron]", "Rh3": "8 Pt (4 at 2.68 and 4 at 2.70 Å) and 4 Ni at 2.71 Å [cuboctahedron]", "Pt1": "4 Rh at 2.68 Å, 4 Pt at 2.70 Å and 4 Ni at 2.71 Å [cuboctahedron]", "Pt2": "6 Rh (2 at 2.67, 2 at 2.68 and 2 at 2.70 Å), 4 Ni at 2.68 Å and 2 Pt at 2.70 Å [cuboctahedron]"}, "shortest_distances_of_other_pairs_Å": {"Ni–Ni": 3.75}, "lowest_mixture_of_other_formulas": [{"formula": "NiPt2", "space_group": "I4/mmm", "share_of_atoms": 0.375, "formation_energy_eV_per_atom": -0.125, "structure_is_from": "Alexandria"}, {"formula": "Rh", "share_of_atoms": 0.375}, {"formula": "NiPt", "space_group": "P4/mmm", "share_of_atoms": 0.25, "formation_energy_eV_per_atom": -0.132, "structure_is_from": "the Materials Project"}], "energy_above_that_mixture_meV_per_atom": 26}, "run_times": {"relaxation_and_ground_state": ["The learned potential PET-OMat, first guess at the structure, which DFT may not use (8 atoms): 9 s on 4 vCPUs (AMD EPYC).", "r²SCAN single point, 14 runs (8 atoms): from 10 s (294 k-points, light settings) to 26 s (294 k-points, spin-polarised, light settings) on 4 vCPUs, summing to 4.0 min.", "r²SCAN single point, 19 runs (spin-polarised): from 15 s (8 atoms, 800 k-points) to 57 s (16 atoms, 147 k-points, light settings) on 16 vCPUs, summing to 9.1 min.", "r²SCAN relaxation, 5 runs (spin-polarised): from 17 s (8 atoms, 392 k-points, 5 steps) to 44 s (16 atoms, 392 k-points, 4 steps) on 16 vCPUs, summing to 2.2 min.", "r²SCAN single point with band energies (8 atoms, 800 k-points, bands at 304 k-points, spin-polarised): 20 s on 16 vCPUs (AMD EPYC).", "r²SCAN single point with density of states (8 atoms, 160 k-points, 1,280-point k-mesh for the density of states, spin-polarised): 15 s on 16 vCPUs (AMD EPYC).", "r²SCAN+SOC single point with density of states (8 atoms, 160 k-points, 1,280-point k-mesh for the density of states): 42 s on 16 vCPUs (AMD EPYC).", "Together these used 3.6 vCPU-hours."]}}